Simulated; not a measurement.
{"formula": "Sr2IrCuN", "space_group": "P4/mmm", "property": "orbital make-up of the electronic states", "method": {"name": "r²SCAN, with Löwdin's projections of the states", "program": "our DFT code", "known_error": "In our tests on 61 crystals, our DFT code and VASP agreed within 0.05 eV on a centre and 1 point on a share nine times in ten, but another choice of orbitals often changes a share by 10 to 60% of itself, and typically moves a centre by 0.1 eV, or by 0.3 for an early metal's d and 0.7 for a metal's p."}, "notes": ["Our DFT code projects the states on free atoms' orbitals, made orthogonal by Löwdin's method, and our own script averages over energy, so counts and shares are approximate.", "A shell's centre is the mean energy of the middle 80% of its filled states, over all its element's atoms, and its marks are the means around their 10% and 90% points. Its count includes its share of the bonds, so a formally empty shell has one too.", "What a shell has below the lowest energy that is counted, as in the 2s bands of N, O and F, is left out, so its count can be short.", "Energies are from the Fermi level, and states are counted down to −12 eV. A shell may have gaps between its marks, so its centre is a mean and needn't be a level. Weight in a distant band can pull a mark far out, and the centre too.", "Densities of states are of both spins, and are converged to about 5%, except beside narrow peaks and in dips. Those at the Fermi level are averaged over about 0.1 eV, so beside a steep edge they take in its tail.", "The rest of the states lies in shells that aren't named, such as most elements' outer s, or in no orbital, as between the atoms. Most metals' empty p shells aren't projected on, so their neighbours' counts and shares take in part of that weight.", "The empty d shell of Sr is projected on for the shares, and not for the counts.", "The d shell of Sr is wide enough to take in part of the neighbours' states, so its weight at the Fermi level can be too high.", "These states are calculated without spin–orbit coupling, which would split Ir 5d."], "values": {"filled_shells": {"Ir 5d": {"electrons_per_atom": 7.8, "centre_eV": -2.93, "lower_mark_eV": -6.1, "upper_mark_eV": -1.4}, "Cu 3d": {"electrons_per_atom": 9.9, "centre_eV": -2.51, "lower_mark_eV": -2.8, "upper_mark_eV": -2.2}, "N 2p": {"electrons_per_atom": 4.3, "centre_eV": -5.09, "lower_mark_eV": -7.6, "upper_mark_eV": -2.1}}, "states_at_the_fermi_level_per_eV_per_atom": 0.38, "mean_states_per_eV_per_atom_in_ranges_from_the_fermi_level": {"−1.5 to 0 eV": 0.3, "−0.3 to 0 eV": 0.38, "0 to 0.3 eV": 0.39, "0 to 1.5 eV": 0.44}, "shares_at_the_fermi_level_percent": {"Sr 4d": 50, "Ir 5d": 18, "N 2p": 10, "Cu 3d": 2, "the rest": 21}, "states_at_the_fermi_level_per_eV_per_atom_of_its_element": {"Sr 4d": 0.47, "Ir 5d": 0.34, "Cu 3d": 0.038, "N 2p": 0.18}}, "structure": {"cell": {"a": 5.373, "c": 3.759}, "sites": [["Sr", "2e", 0, 0.5, 0.5], ["Ir", "1a", 0, 0, 0], ["Cu", "1c", 0.5, 0.5, 0], ["N", "1b", 0, 0, 0.5]], "relaxed_in": "r²SCAN", "starting_structure": "a calculated one from the Alexandria database"}, "ground_state": {"method": "r²SCAN", "program": "our DFT code", "energy_above_hull_meV_per_atom": 47, "magnetic_order": "none"}, "notes_on_the_results": {"notes": ["Within 1.5 eV of the Fermi level the density of states, per eV and atom and averaged over about 0.1 eV, is highest (0.68) at +1.10 eV. Within 1.5 eV of the Fermi level it is lowest (0.20) at −0.80 eV."]}, "run_times": {"this_property": ["Our DFT code, r²SCAN single point with density of states, 2 runs (5 atoms, 490 k-points, 2,592-point k-mesh for the density of states): 26 to 29 s each on 4 vCPUs (AMD EPYC).", "Of these, the runs added for the analysis of the shells (methods run: r²SCAN) used 1.7 vCPU-minutes.", "Of these, the runs added for the analysis of the Fermi level (methods run: r²SCAN) used 1.9 vCPU-minutes.", "A calculation may also rest on runs that weren't added for it."]}}